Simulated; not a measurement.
{"formula": "FeI2Cl2", "space_group": "Cmmm", "property": "magnetic ground state among collinear orders", "method": {"name": "r²SCAN+U+rVV10 (U = 2.5 eV on Fe)", "program": "dft", "known_error": "On oxides and halides with a U in our tests, it told rightly whether a magnet has a net moment or is an antiferromagnet in 158 of 184, missed measured ordered moments by 0.3 μB on average, and gave an order to 10 of 11 that really have none. Its competing phases and elements may have used any of our builds. Put on one zero, their energies agreed within 0.13 meV per atom in nine of ten, but about one magnetic run in fifty ended in another state."}, "notes": ["The moments are spins alone, and a site's is that within a sphere whose radius is about 0.4 of its atom's shortest bond.", "The values with spin–orbit coupling rest on a further run, with no atom moved and the spins started along c. All the others leave it out."], "caution": "Some of these results are doubtful; see the notes after them.", "structure": {"cell": {"a": 9.225, "b": 10.053, "c": 3.233}, "sites": [["Fe", "2a", 0, 0, 0], ["I", "4i", 0, 0.289, 0], ["Cl", "4h", 0.1838, 0, 0.5]], "relaxed_in": "r²SCAN+U+rVV10 (U = 2.5 eV on Fe)", "starting_structure": "a calculated one from the Alexandria database"}, "values": {"magnetic_order": "antiferromagnetic", "kind_of_order_is_decided_in_this_method": true, "net_moment_μB_per_formula_unit": 0.0, "site_moments_μB": {"Fe": [3.85, -3.85], "I": [0.09, -0.09], "Cl": [0.17, -0.17]}, "with_spin_orbit": {"sizes_of_spin_moments_μB": {"Fe": 3.83, "I": 0.16, "Cl": 0.17}}, "without_it_on_the_same_k_points": {"sizes_of_spin_moments_μB": {"Fe": 3.89, "I": 0.15, "Cl": 0.19}}, "list_of_orders": [{"order": "the ground state's order (spins opposed in none of the Fe–Fe pairs at 3.23 Å and half at 6.82 Å)", "energy_meV_per_magnetic_atom": -7.4}, {"order": "spins opposed in none of the Fe–Fe pairs at 3.23 Å and all at 6.82 Å", "energy_meV_per_magnetic_atom": -4.9}, {"order": "spins opposed in none of the Fe–Fe pairs at 3.23 Å and 1/4 at 6.82 Å", "energy_meV_per_magnetic_atom": -4.1}, {"order": "parallel spins", "energy_meV_per_magnetic_atom": 0}, {"order": "spins opposed in all of the Fe–Fe pairs at 3.23 Å and 1/4 at 6.82 Å", "energy_meV_per_magnetic_atom": 4.5}]}, "ground_state": {"method": "r²SCAN+U+rVV10", "program": "dft", "energy_above_hull_meV_per_atom": 140}, "notes_on_the_results": {"notes": ["By their coarse meshes of k-points, the list's energies can be several meV off.", "The crystal's relaxation moved far from the starting structure.", "The crystal's relaxation began in space group C2/m with 5 atoms in the primitive cell, and ended within 0.03 Å of the higher symmetry of space group Cmmm.", "Spins are parallel out to 6.47 Å, and opposed in half of the Fe–Fe pairs at 6.82 Å and in half at 7.55 Å. The spins form alternating (110) layers, 6.8 Å apart.", "This is the lowest state found from 15 collinear starts. The list's distances and energies, per Fe, are from rougher runs with fewer k-points, on the structure relaxed from parallel spins. With the full k-points, this state lies 7.4 meV per Fe below parallel spins. Relaxing the crystal in its magnetic order failed or led to another order, so its structure is not its own minimum. The list leaves out further states, from +9.7 up.", "The electrons with a U may settle in several states, and this is the lowest that a search found in this cell.", "The crystal comes out as a metal with its U, which suits insulators: a U favours moments, and an order of charges or orbitals that would open a gap can be missed.", "Spin–orbit coupling takes the ground state's density of states at the Fermi level from 0.18 to 0.13 per eV per atom."]}}